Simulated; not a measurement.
{"formula": "C12H8Cl2N2Pb", "space_group": "C2/c", "property": "effective masses", "method": {"name": "r²SCAN+rVV10 without spin–orbit coupling or phonons, as the bare bands' conductivity masses, averaged over each edge's carriers at 300 K", "program": "The DFT code and BoltzTraP2 26.3.1", "known_error": "We have no test on bands as narrow as its holes', whose masses depend strongly on the functional, and whose real carriers often hop as small polarons, while in our tests the electrons' masses of 12 semiconductors were 8% off HSE06's."}, "notes": ["A carrier's mass is the harmonic mean over directions.", "The distance to the next band is the least at one k-point, among the states within 0.1 eV of the edge.", "Spin–orbit coupling on its heavy atoms can change the masses markedly.", "Coordinates of k are in the reciprocal axes of the conventional cell.", "The remaining notes are on the crystal's structure and ground state.", "Without spin–orbit coupling, the gap in r²SCAN+rVV10 of a halide of Tl or Pb is typically about 10% too narrow."], "values": {"electron_mass_mₑ": 1.8, "electron_masses_by_direction_mₑ": {"normal to the bc plane": 1.5, "along c": 1.8, "along b": 2.2}, "electron_density_of_states_mass_mₑ": 1.7, "effective_density_of_conduction_states_at_300_K_per_cm3": 5.8e+19, "conduction_bottom_at": "zone-boundary point k = (1, 0, 0)", "distance_to_the_next_conduction_band_eV": 0.46, "hole_mass_mₑ": 4.0, "hole_masses_by_direction_mₑ": {"at 28° from the normal to the ab plane": 2.0, "along b": 4.9, "at 4° from [10−1]": 18}, "hole_density_of_states_mass_mₑ": 5.7, "effective_density_of_valence_states_at_300_K_per_cm3": 3.4e+20, "valence_top_at": "zone-boundary point k = (1, 0, 0)", "distance_to_the_next_valence_band_eV": 0.0}, "structure": {"cell": {"a": 15.591, "b": 10.128, "c": 8.1, "beta": 103.99}, "sites": [["N", "8f", 0.0718, 0.245, 0.3884], ["H", "8f", 0.0676, 0.2061, 0.8685], ["H", "8f", 0.1652, 0.341, 0.5698], ["H", "8f", 0.1838, 0.0828, 0.0695], ["H", "8f", 0.2427, 0.1344, 0.6938], ["Pb", "4e", 0, 0.4532, 0.25], ["C", "8f", 0.037, 0.1145, 0.8145], ["C", "8f", 0.0382, 0.1285, 0.3205], ["C", "8f", 0.0763, 0.0064, 0.3851], ["C", "8f", 0.1421, 0.2448, 0.5187], ["C", "8f", 0.1524, 0.0095, 0.52], ["C", "8f", 0.1851, 0.1289, 0.5878], ["Cl", "8f", 0.1253, 0.4118, 0.048]], "relaxed_in": "r²SCAN+rVV10", "starting_structure": "a measured one from the Crystallography Open Database"}, "ground_state": {"method": "r²SCAN+rVV10", "program": "dft", "energy_above_hull_meV_per_atom": 183, "magnetic_order": "none"}, "run_times": {"this_property": ["r²SCAN+rVV10 single point with band energies, 5 runs (50 atoms, 18 k-points): from 15 s (bands at 27 k-points) to 69 s (bands at 191 k-points) on 16 vCPUs (AMD EPYC), summing to 4.5 min.", "BoltzTraP2, band interpolation and Boltzmann transport (50 atoms, 6 bands, 446 irreducible k-points): 4 s on 4 vCPUs (Intel Xeon).", "Together these used 72 vCPU-minutes."]}}